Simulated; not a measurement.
{"guest": "F", "face": "RuAl(110)", "about": "F in place of Al, from the face inwards. That bears on whether it gathers at the face of a growing film of RuAl, or is buried in it. The face was cut from the crystal with a = 2.99 Å, with Al and Ru outermost. In r²SCAN+rVV10 a thinner clean slab has a lower magnetic state, which isn't used.", "method": "Plane-wave PAW DFT in VASP 6.6.1, with its usual datasets at 450 eV. rev-vdW-DF2 made the structures, from the proposals of the learned potential PET-MAD. RPBE, BEEF-vdW and r²SCAN+rVV10 are single points on those, with all lengths scaled to each one's own lattice. The face is an ideal one, in a small cell with no other defect, and energies are electronic unless they say otherwise. The slab is Al36Ru36, 10.6 Å thick with its lowest 24 atoms held, in a cell of 0.76 nm² by 24.1 Å. Its k-mesh is 3×3 for structures and 4×4 shifted for energies, which are extrapolated from a Gaussian smearing of 0.2 eV, and have a dipole correction. The slab's runs have no spin, and each state was tested for a magnet from one start in rev-vdW-DF2. Against rev-vdW-DF2's, lengths are +1.0% in RPBE, +0.6% in BEEF-vdW, -0.4% in r²SCAN+rVV10. The guest is counted from HF less ½ H2, in the gas, and the atom that it replaces from solid Al, which needn't be in equilibrium with this compound.", "search": "One Al atom was replaced in each of 3 of its planes. At each site, PET-MAD relaxed 32 starts up to 1.5 Å off the site, and DFT the lowest one or two that stayed within 2.4 Å of it and left the other atoms on theirs. Any structure in which whole planes of the film had slid was set aside, even if lower, since these values are for the unfaulted film. The guest may be lower between the atoms, on top of the face, or where a neighbour has filled the site, none of which is sought here, and nor is any barrier.", "known_errors": ["Our check against measurements, mostly quoted ones, had only lone atoms in pure metals, with no halogen and only two on a lattice site. It added the interstitials' zero-point energies. For the deepest H's energy against the enthalpy of solution in the bulk, in 14 cases (H), rev-vdW-DF2 was off by a mean 0.11 eV (24% of their mean size), and by 21% in the changes between them, which met our mark. The first figure is 42% in RPBE, 52% in BEEF-vdW and 23% in r²SCAN+rVV10. For the face's state against the deepest, beside the enthalpy of segregation, in 15 cases (C, S, Si and H), rev-vdW-DF2 was off by a mean 0.29 eV (23% of their mean size), and by 56% in the changes between them, which missed our mark. The first figure is 25% in RPBE, 25% in BEEF-vdW and 30% in r²SCAN+rVV10. Those on a lattice site were off by 0.70 eV (50%) and 0.75 eV (79%), against measurements that we had marked beforehand as weak.", "In random samples, the differences between a case's states and tops moved by a mean 0.01 eV (1% of their mean size) and at most 0.10 eV, in 174 cases, with two more k-points each way in rev-vdW-DF2. Lone atoms' formation energies then moved by a mean 0.01 eV (1% of their mean size) and at most 0.14 eV, in 171 cases. The Bader charges' grid wasn't tested.", "Our DFT code, a second code with its own datasets, differed on the energies between states and tops by a mean 0.02 eV (1% of their mean size) and at most 0.14 eV, in 122 cases, and in r²SCAN+rVV10 by a mean 0.02 eV (1% of their mean size) and at most 0.15 eV, in 122 cases. It didn't repeat the formation energies.", "On lattice sites, a larger slab moved those differences in rev-vdW-DF2 by a mean 0.11 eV (13% of their mean size) and at most 0.53 eV, in 18 cases, and the formation energies by a mean 0.09 eV (5% of their mean size) and at most 0.59 eV, in 20 cases.", "Between the atoms, a larger slab moved those differences in rev-vdW-DF2 by a mean 0.08 eV (4% of their mean size) and at most 0.37 eV, in 9 cases, and the formation energies by a mean 0.05 eV (4% of their mean size) and at most 0.20 eV, in 9 cases.", "With three times the starts, on the same potential, 1 of 119 states and 1 of 15 tops were new or over 0.05 eV lower."], "sites": [{"site_under_the_outermost_atoms_Å": 0.0, "the_guest_lies": "beside or over the vacancy, rather than in it", "formation_energy_eV": {"rev-vdW-DF2": 2.09, "RPBE": 2.22, "BEEF-vdW": 1.98, "r²SCAN+rVV10": 2.19, "range": "0.24 eV, 11% of their mean size", "signs": "agree"}, "energy_over_that_at_4.2_Å_eV": {"rev-vdW-DF2": -3.57, "RPBE": -3.79, "BEEF-vdW": -3.75, "r²SCAN+rVV10": -3.73, "range": "0.22 eV, 6% of their mean size", "signs": "agree"}, "in_rev-vdW-DF2": {"move_off_the_site_Å": 2.35, "height_over_the_clean_face's_outermost_atoms_Å": 1.41, "nearest_neighbours_Å": {"Al": [1.79]}, "bader_charge_e": -0.82, "largest_move_of_a_film_atom_Å": 0.26, "it_and_its_neighbours_Å": "F 0.00 0.00 1.41; Al -0.13 -1.22 0.10"}}, {"site_under_the_outermost_atoms_Å": 2.1, "the_guest_lies": "in the site", "formation_energy_eV": {"rev-vdW-DF2": 5.4, "RPBE": 5.82, "BEEF-vdW": 5.54, "r²SCAN+rVV10": 5.72, "range": "0.42 eV, 7% of their mean size", "signs": "agree"}, "energy_over_that_at_4.2_Å_eV": {"rev-vdW-DF2": -0.26, "RPBE": -0.19, "BEEF-vdW": -0.19, "r²SCAN+rVV10": -0.19, "range": "0.07 eV, 34% of their mean size", "signs": "agree"}, "in_rev-vdW-DF2": {"move_off_the_site_Å": 0.52, "height_over_the_clean_face's_outermost_atoms_Å": -1.61, "nearest_neighbours_Å": {"Ru": [2.13, 2.14, 2.56, 2.58]}, "bader_charge_e": -0.66, "largest_move_of_a_film_atom_Å": 0.15, "it_and_its_neighbours_Å": "F 0.00 0.00 -1.61; Ru -0.45 1.50 -0.16; Ru 0.60 -1.45 -0.16; Ru -2.39 0.76 -2.13; Ru -1.40 -2.10 -2.13"}}, {"site_under_the_outermost_atoms_Å": 4.2, "the_guest_lies": "in the site", "formation_energy_eV": {"rev-vdW-DF2": 5.66, "RPBE": 6.01, "BEEF-vdW": 5.73, "r²SCAN+rVV10": 5.91, "range": "0.35 eV, 6% of their mean size", "signs": "agree"}, "in_rev-vdW-DF2": {"move_off_the_site_Å": 0.53, "height_over_the_clean_face's_outermost_atoms_Å": -4.2, "nearest_neighbours_Å": {"Ru": [2.25, 2.25, 2.27, 2.31], "Al": [2.58]}, "bader_charge_e": -0.66, "largest_move_of_a_film_atom_Å": 0.12, "it_and_its_neighbours_Å": "F 0.00 0.00 -4.20; Ru -0.32 0.85 -2.15; Ru 1.65 1.53 -4.21; Ru -2.26 0.15 -4.21; Ru -0.32 0.87 -6.32; Al -0.87 2.43 -4.23"}}], "run_times": ["rev-vdW-DF2 single points on a crystal at several volumes in VASP, 2 runs (1 to 2 atoms): 364 to 379 s each on 16 vCPUs (AMD EPYC).", "RPBE single points on a crystal at several volumes in VASP, 2 runs (1 to 2 atoms): 19 to 29 s each on 16 vCPUs (AMD EPYC).", "BEEF-vdW single points on a crystal at several volumes in VASP, 2 runs (1 to 2 atoms): 347 to 378 s each on 16 vCPUs (AMD EPYC).", "r²SCAN+rVV10 single points on a crystal at several volumes in VASP, 2 runs (1 to 2 atoms): 96 to 100 s each on 16 vCPUs (AMD EPYC).", "a search with the learned potential PET-MAD, 4 runs (72 atoms): 50 to 69 s each on 16 vCPUs (AMD EPYC).", "rev-vdW-DF2 relaxation of a slab in VASP, with the learned potential PET-MAD choosing the steps, 8 runs (72 atoms): 670 to 1,420 s each on 16 vCPUs (AMD EPYC, Intel Xeon).", "rev-vdW-DF2 single point on a slab in VASP, with Bader's charges by critic2, 7 runs (72 atoms): 673 to 1,112 s each on 16 vCPUs (AMD EPYC, Intel Xeon).", "RPBE, BEEF-vdW and r²SCAN+rVV10 single points on a slab in VASP, 4 runs (72 atoms): 2,503 to 6,270 s each on 16 vCPUs (AMD EPYC, Intel Xeon).", "rev-vdW-DF2 test for spin in VASP, 4 runs (72 atoms): 2,156 to 2,730 s each on 16 vCPUs (AMD EPYC, Intel Xeon).", "rev-vdW-DF2 relaxation of a molecule, and its single points in four functionals, in VASP, 2 runs (2 atoms): 132 to 278 s each on 16 vCPUs (AMD EPYC, Intel Xeon)."]}